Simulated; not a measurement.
{"formula": "Ca6Ni5O15", "space_group": "P2_1", "property": "effective masses", "method": {"name": "r²SCAN+U without spin–orbit coupling or phonons, as the bare bands' conductivity masses, averaged over each edge's carriers at 300 K", "program": "The DFT code and BoltzTraP2 26.3.1"}, "notes": ["A carrier's mass is the harmonic mean over directions.", "The distance to the next band is the least at one k-point, among the states within 0.1 eV of the edge.", "The moments are held in their order, which a real crystal may have lost at 300 K. Another order, even of nearly the same energy, can halve or double a heavy mass.", "Values are capped at 50 mₑ. A heavier mass is only rough, and the interpolation's noise can make it far too light.", "These masses can depend strongly on the U, and with the same U two codes differed by a quarter in one of our tests. Real carriers in such a crystal may hop as small polarons, which are left out.", "Coordinates of k are in the reciprocal axes of the conventional cell.", "The remaining notes are on the crystal's structure and ground state.", "In our tests on oxides, the gap in r²SCAN with a U missed measured ones by 0.5 eV on average, and was about as often too wide as too narrow.", "r²SCAN+U can choose the wrong magnetic order, or give one to a crystal that really has none.", "With a U, an order of the d orbitals can distort a crystal far more than it really does."], "caution": "Some of these results are doubtful; see the notes after them.", "structure": {"cell": {"a": 6.655, "b": 9.138, "c": 9.783, "beta": 95.17}, "sites": [["Ca", "2a", 0.001, 0, 0.2449], ["Ca", "2a", 0.1857, 0.3003, 0.099], ["Ca", "2a", 0.1928, 0.8047, 0.5918], ["Ca", "2a", 0.3554, 0.969, 0.9243], ["Ca", "2a", 0.3571, 0.475, 0.4283], ["Ca", "2a", 0.4953, 0.3386, 0.7556], ["Ni", "2a", 0.0004, 0.6485, 0.2513], ["Ni", "2a", 0.1976, 0.6427, 0.0511], ["Ni", "2a", 0.2028, 0.1513, 0.5512], ["Ni", "2a", 0.3989, 0.1534, 0.3499], ["Ni", "2a", 0.4034, 0.6446, 0.8533], ["O", "2a", 0.0738, 0.6216, 0.4395], ["O", "2a", 0.0766, 0.1215, 0.9356], ["O", "2a", 0.1517, 0.249, 0.3805], ["O", "2a", 0.1531, 0.7393, 0.8777], ["O", "2a", 0.1581, 0.2952, 0.679], ["O", "2a", 0.1644, 0.7903, 0.18], ["O", "2a", 0.2101, 0.5282, 0.2076], ["O", "2a", 0.2167, 0.0318, 0.7055], ["O", "2a", 0.2606, 0.4771, 0.9466], ["O", "2a", 0.2785, 0.9949, 0.4393], ["O", "2a", 0.3405, 0.0615, 0.1566], ["O", "2a", 0.3402, 0.5704, 0.6726], ["O", "2a", 0.4676, 0.7027, 0.0377], ["O", "2a", 0.473, 0.2139, 0.55], ["O", "2a", 0.4928, 0.3166, 0.2603]], "relaxed_in": "r²SCAN+U (U = 2.4 eV on Ni)", "starting_structure": "a guess, made by putting other elements into another crystal's structure, and relaxing or resizing it with learned potentials"}, "values": {"electron_mass_mₑ": 12, "electron_masses_by_direction_mₑ": {"at 21° from the normal to the bc plane": 8.6, "along b": 14, "at 21° from c": 16}, "electron_density_of_states_mass_mₑ": 8.2, "effective_density_of_conduction_states_at_300_K_per_cm3": 5.8e+20, "conduction_bottom_at": "zone-boundary point k = (0, 0.5, 0.5)", "distance_to_the_next_conduction_band_of_its_spin_eV": 0.01, "hole_mass_mₑ": 39, "hole_masses_by_direction_mₑ": {"at 26° from a": 23, "at 26° from the normal to the ab plane": "over 50", "along b": "over 50"}, "hole_density_of_states_mass_mₑ": 16, "effective_density_of_valence_states_at_300_K_per_cm3": 1.6e+21, "valence_top_at": "zone-boundary point k = (0.5, 0, 0)", "distance_to_the_next_valence_band_of_its_spin_eV": 0.01}, "ground_state": {"method": "r²SCAN+U", "program": "dft", "energy_above_hull_meV_per_atom": 30, "magnetic_order": "antiferromagnetic", "kind_of_order_is_decided_in_this_method": false}, "notes_on_the_results": {"notes": ["Holes, whose edge lies at the zone-boundary point k = (0.5, 0, 0): 22.6 mₑ at 26° from a, 50 at 26° from the normal to the ab plane and 82 along b, with a harmonic mean of 39.3. Their density-of-states mass, with all bands and valleys, is 16.1 mₑ. At the edge's own wavevector, the next band of its spin lies 0.08 eV lower. Among the states within 0.1 eV of the edge, that vertical distance falls to about 0.01 eV.", "HSE06 puts the conduction bottom at Γ, so the electrons' masses may differ from these.", "The gap of these bands, 1.08 eV, is well under HSE06's, 2.48, but HSE06 can overstate the gaps of such compounds, so either may be the nearer.", "The remaining notes are on the crystal's structure and ground state.", "The crystal's relaxation began in space group R32 with 26 atoms in the primitive cell, and didn't keep that symmetry.", "Against the structure on which the magnetic orders were first compared, the lowest one's relaxation shifts atoms by up to 0.12 Å."], "on_the_method": {"known_error": "We have no test on magnets or on bands as narrow as its electrons' and holes', whose masses depend strongly on the functional and the U, and whose real carriers often hop as small polarons."}}, "run_times": {"this_property": ["r²SCAN+U single point with band energies, 8 runs (52 atoms, 60 k-points, spin-polarised): from 2.0 min (bands at 2 k-points) to 8.6 min (bands at 160 k-points) on 16 vCPUs (AMD EPYC), summing to 50 min.", "BoltzTraP2, band interpolation and Boltzmann transport (52 atoms, 20 bands, 301 irreducible k-points): 5 s on 4 vCPUs (AMD EPYC).", "Together these used 13 vCPU-hours."]}}